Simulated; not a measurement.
{"formula": "Cu2AsO5", "space_group": "Cmcm", "property": "a calculation that gave no result", "of": {"calculation": "magnetocrystalline anisotropy", "settings": {"functional": "r2SCAN", "self-consistent": false}}, "method": {"name": "magnetocrystalline anisotropy, for the crystal as relaxed in r²SCAN", "program": "dft"}, "notes": ["The remaining notes are on the crystal's structure and ground state.", "r²SCAN can choose the wrong magnetic order, or give one to a crystal that really has none."], "caution": "The crystal's structure or ground state is in some doubt; see the notes after the results.", "structure": {"cell": {"a": 3.804, "b": 9.699, "c": 9.286}, "sites": [["Cu", "8f", 0, 0.1436, 0.077], ["As", "4c", 0, 0.8116, 0.25], ["O", "4c", 0, 0.2643, 0.25], ["O", "8f", 0, 0.064, 0.6146], ["O", "8f", 0, 0.3192, 0.6018]], "relaxed_in": "r²SCAN", "starting_structure": "a calculated one from the Alexandria database"}, "ground_state": {"method": "r²SCAN", "program": "dft", "energy_above_hull_meV_per_atom": 113, "magnetic_order": "antiferromagnetic"}, "notes_on_the_results": {"notes": ["The anisotropy is not settled, since the spins' response to spin–orbit coupling comes out unstable. An unstable response may be the method's fault, or the calculated collinear order may be no minimum.", "The remaining notes are on the crystal's structure and ground state.", "Another structure of this formula, one from the Materials Project in space group P2_1/c, lies 75 meV per atom below the crystal.", "Without a U, the gap in r²SCAN of a compound with moments on an open d shell can be several times too narrow."]}, "run_times": {"this_calculation": ["r²SCAN single point with force-theorem magnetic anisotropy, stopped by an error, 3 runs (32 atoms, 48 k-points, spin-polarised): 2.2 to 4.0 min each on 16 vCPUs (Intel Xeon), summing to 8.4 min."]}}